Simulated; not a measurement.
{"formula": "Rb2CeMnO4", "space_group": "P2/m", "property": "refractive index and optical absorption", "method": {"name": "r²SCAN+U by independent particles, moved to HSE06's gap, without excitons, local fields, phonons or spin–orbit coupling", "program": "dft", "known_error": "We have no test on magnets, and in our tests on 54 other crystals with direct gaps over 1.2 eV, it missed the refractive index measured below the gap by 3% on average."}, "notes": ["In a magnet one shift for all transitions is crude, and those within an ion's own shell, which colour many such crystals, are missing. r²SCAN+U misplaces the f levels of Ce, so the transitions from or to them are unreliable.", "The onsets share the error of HSE06's gap. In our tests on eight chalcogenides of divalent manganese, HSE06 missed the measured gap by 0.3 eV on average, and was about 1 eV too narrow in the one oxide.", "The remaining notes are on the crystal's structure and ground state.", "In our tests on oxides of divalent Mn or Ni, the gap in r²SCAN with a U was mostly too narrow, by up to 1.8 eV.", "r²SCAN+U can choose the wrong magnetic order, or give one to a crystal that really has none."], "values": {"refractive_index_at_long_wavelengths": 1.92, "electronic_permittivity": 3.7, "refractive_index_at_589_nm": 1.98, "refractive_index_at_589_nm_by_polarisation": {"at 32° from c": 1.87, "along b": 1.99, "at 15° from a": 2.08}, "birefringence_at_long_wavelengths": 0.169, "birefringence_at_589_nm": 0.205, "abbe_number": 19, "onset_of_direct_absorption_at_1_per_μm_eV": 3.04, "onset_above_band_gap_eV": 0.13, "onset_of_direct_absorption_at_10_per_μm_eV": 4.75, "direct_absorption_at_589_nm_per_μm": 0, "efficiency_of_an_ideal_solar_cell_0.5_μm_thick_by_direct_absorption_percent": 4.3}, "structure": {"cell": {"a": 5.789, "b": 3.55, "c": 6.755, "beta": 106.96}, "sites": [["Rb", "1a", 0, 0, 0], ["Rb", "1e", 0.5, 0.5, 0], ["Ce", "1f", 0, 0.5, 0.5], ["Mn", "1g", 0.5, 0, 0.5], ["O", "2m", 0.2257, 0, 0.6789], ["O", "2n", 0.2653, 0.5, 0.3242]], "relaxed_in": "r²SCAN+U (U = 1 eV on Ce and 1.7 eV on Mn)", "starting_structure": "a calculated one from the Alexandria database"}, "ground_state": {"method": "r²SCAN+U", "program": "dft", "energy_above_hull_meV_per_atom": 57, "magnetic_order": "antiferromagnetic"}, "notes_on_the_results": {"notes": ["Every transition is moved up by 1.35 eV, which makes the least direct gap 2.91 eV, as in HSE06. That is also its band gap.", "The transition across r²SCAN+U's least direct gap is forbidden or nearly so: its Kane energy 2|p|²/m is under 0.01 eV. No transition at that point up to 3.0 eV higher has a mean Kane energy of 1 eV.", "Some polarisation reaches 1 per μm at 2.98 eV, and at 3.29 eV all of them do, a spread of 0.31 eV. The first polarisation lies along b and the last nearly perpendicular to the ab plane, 90° apart.", "Up to 10 eV, the mean ε₂, smoothed by 0.1 eV, has peaks of 0.86 at 3.3 eV, 2.7 at 5.9 eV and 2.7 at 7.3 eV.", "Sunlight (AM1.5G) offers 2.4 mA/cm² above the band gap of 2.91 eV, of which a film 500 nm thick on a mirror, with no reflection at its front, absorbs 1.8. With only the radiative loss of a perfect absorber with that gap, a film's efficiency would be 4.3%."]}, "run_times": {"this_property": ["HSE06 single point with band energies (16 atoms, 30 k-points, bands at 7 k-points, spin-polarised): 5.8 min on 16 vCPUs (Intel Xeon).", "r²SCAN+U single point with independent-particle optics, 2 runs (16 atoms, 140 k-points, spin-polarised): 53 s (1 k-point for the optics, 59 empty bands) and 14 min (89 empty bands, k·p interpolation between the k-points) on 16 vCPUs (Intel Xeon).", "Together these used 5.4 vCPU-hours."]}}